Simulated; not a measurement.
{"formula": "Sc12In3Sn", "space_group": "P4/mmm", "property": "a calculation that gave no result", "of": {"calculation": "magnetocrystalline anisotropy", "settings": {"functional": "r2SCAN", "self-consistent": false}}, "method": {"name": "magnetocrystalline anisotropy, for the crystal as relaxed in r²SCAN", "program": "dft"}, "notes": ["The remaining notes are on the crystal's structure and ground state.", "r²SCAN can give a metal moments that are too large, or that the real one lacks, and can choose the wrong order."], "structure": {"cell": {"a": 4.522, "c": 18.099}, "sites": [["Sc", "1a", 0, 0, 0], ["Sc", "1b", 0, 0, 0.5], ["Sc", "2g", 0, 0, 0.2503], ["Sc", "4i", 0, 0.5, 0.125], ["Sc", "4i", 0, 0.5, 0.3749], ["In", "1c", 0.5, 0.5, 0], ["In", "2h", 0.5, 0.5, 0.25], ["Sn", "1d", 0.5, 0.5, 0.5]], "relaxed_in": "r²SCAN", "starting_structure": "a calculated one from the Alexandria database"}, "ground_state": {"method": "r²SCAN", "program": "dft", "energy_above_hull_meV_per_atom": 16, "magnetic_order": "ferromagnetic"}, "notes_on_the_results": {"notes": ["The anisotropy is not settled, since the spins' response to spin–orbit coupling could not be solved."]}, "run_times": {"this_calculation": ["r²SCAN single point with force-theorem magnetic anisotropy, stopped by an error (16 atoms, 98 k-points, spin-polarised): 58 s on 16 vCPUs (AMD EPYC)."]}}